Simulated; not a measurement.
{"material": "amorphous Si₉₃Zr₇ oxynitride with 76% N", "nominal_atomic_percent": {"N": 44.97, "O": 14.2, "Si": 37.97, "Zr": 2.86}, "how_its_cells_were_made": "The learned potential PET-MAD-S 1.6 cooled 6 melts of about 98 atoms (starting temperature 3800 to 4200 K) at 83 to 92 K/ps, with its pressure corrected to DFT's, to 45% of their starting temperature, and then to 300 K in a few ps. VASP, in r²SCAN+rVV10 without spin, then relaxed each glass's atoms and volume at 0 K. Springs kept the hot anions from pairing. So fast a quench leaves more disorder than a real glass has, and the composition may really crystallise or unmix.", "cell": "Number 6 of 6. One cell's values scatter about the glass's.", "atoms_in_the_cell": {"N": 44, "O": 14, "Si": 37, "Zr": 3}, "structure": {"method": "A learned potential's quench, last relaxed in r²SCAN+rVV10 by our DFT code.", "cubic_cell_side_angstrom": 10.42, "positions_angstrom": {"N": [[6.12, 10.14, 1.88], [9.5, 10.26, 8.66], [6.97, 2.23, 3.21], [3.46, 7.96, 6.44], [6.17, 8.41, 5.99], [1.1, 9.84, 0.03], [9.89, 2.81, 3.36], [0.01, 7.27, 9.56], [5.47, 2.19, 8.21], [5.45, 0.38, 4.74], [7.74, 5.28, 7.38], [5.26, 4.57, 3.06], [8.29, 8.56, 0.71], [0.38, 5.2, 4.91], [4.45, 1.88, 2.81], [7.94, 3.16, 9.45], [1.69, 1.34, 1.99], [3.47, 6.35, 1.64], [3.38, 5.41, 5.15], [2.13, 7.46, 3.88], [7.86, 6.6, 4.91], [2.91, 1.81, 6.81], [5.86, 2.38, 0.7], [1.98, 3.11, 4.5], [1.62, 9.74, 7.72], [1.12, 5.13, 2.51], [5.66, 4.75, 9.82], [6.42, 0.19, 9.74], [7.97, 6.05, 9.72], [9.13, 1.51, 1.22], [3.67, 0.88, 0.45], [6.27, 6.86, 1.52], [5.42, 6.9, 8.18], [4.89, 7.23, 3.88], [10.28, 4.48, 8.38], [9.19, 9.15, 5.71], [1.45, 6.5, 7.34], [7.43, 8.6, 3.57], [7.25, 0.15, 7.08], [3.74, 4.36, 7.75], [8.08, 8.08, 8.26], [1.72, 4.98, 9.98], [7.52, 4.25, 1.48], [1.0, 1.94, 9.2]], "O": [[10.1, 3.78, 0.49], [4.72, 3.06, 5.56], [8.15, 3.77, 5.17], [0.33, 0.98, 6.09], [3.08, 3.67, 1.28], [2.4, 10.34, 5.08], [4.82, 9.78, 7.83], [5.95, 5.23, 5.61], [1.29, 7.55, 1.32], [10.23, 0.12, 3.45], [3.07, 9.23, 1.93], [2.56, 7.86, 9.26], [8.44, 1.15, 4.96], [10.0, 7.47, 3.48]], "Si": [[2.28, 5.1, 1.21], [4.94, 8.29, 7.16], [2.33, 0.0, 1.06], [7.15, 6.67, 8.19], [2.6, 7.72, 2.27], [8.65, 3.12, 0.7], [3.43, 7.08, 4.93], [4.95, 6.19, 2.47], [7.57, 5.15, 5.7], [1.26, 8.16, 10.25], [0.78, 6.37, 3.72], [6.56, 10.04, 5.63], [6.87, 5.55, 0.54], [0.71, 3.5, 9.63], [10.41, 1.43, 2.43], [6.42, 7.53, 4.56], [9.79, 0.23, 5.03], [8.82, 7.94, 4.45], [8.61, 4.53, 8.64], [5.39, 0.68, 0.58], [5.97, 0.5, 8.17], [6.18, 3.06, 9.58], [0.73, 3.94, 3.74], [1.86, 0.48, 6.51], [0.8, 5.91, 8.79], [0.74, 0.31, 8.97], [8.36, 2.56, 4.13], [8.6, 9.49, 7.4], [7.0, 8.54, 1.88], [4.76, 4.52, 4.76], [6.16, 3.32, 2.19], [4.18, 2.8, 7.23], [4.71, 5.38, 8.58], [2.16, 8.04, 7.6], [8.81, 7.61, 9.81], [3.25, 2.13, 1.62], [5.84, 0.9, 3.21]], "Zr": [[8.38, 0.1, 10.37], [1.86, 4.49, 6.22], [3.34, 1.6, 4.61]]}}, "density": {"method": "The volume that VASP's r²SCAN+rVV10 gave after the learned potential's quench.", "known_error": "It was 4% from the measured density (root mean square) in 45 oxide glasses and dense films.", "g_per_cm3": 3.16}, "thermal_conductivity": {"method": "Calculated by the harmonic theory of Allen and Feldman, in r²SCAN+rVV10 without spin, by our plane-wave PAW DFT code. That relaxed the cell's atoms again at its volume, to 0.003 eV/Å, and found its force constants by perturbation theory, at 500 eV and Γ. They were interpolated to 4×4×4 wavevectors, with the long-ranged forces of the Born charges. A mode's diffusivity sums its couplings to the others by the heat flux, and we gave that sum's delta function a Gaussian's standard deviation of 1.8 meV, which is four spacings of the lower half of the modes. The modes have Bose–Einstein statistics, and the structure is frozen at every temperature. Anharmonicity, the long free paths of sound waves, any electrons' heat and a film's interfaces are left out.", "known_error": "It usually reads low, and it failed its check on films. For about 55 bulk oxide glasses at room temperature, it gave a median 0.8 of the measured value, and 0.65 to 1.1 for eight in ten. About a quarter of those were measured as diffusivities, which we multiplied by our own heat capacities. For 19 oxide and nitride films the median was 0.8 too, but that range was 0.5 to 1.6, and it predicted the changes between one laboratory's films no better than assuming none. In–Zn and In–Ga–Zn oxides read 0.45 to 0.75, and no oxide of Hf or Zr could be checked. Other temperatures are nearly unchecked, and the cold values can be much lower still, as Si₃N₄'s was at 100 K.", "cautions": ["Some of these results are doubtful; see the notes after them."], "at_300_k_w_per_m_k": 1.15, "along_x_y_and_z_at_300_k_w_per_m_k": [1.05, 1.26, 1.13], "by_temperature_w_per_m_k": {"100 K": 0.427, "150 K": 0.684, "200 K": 0.883, "250 K": 1.03, "300 K": 1.15, "400 K": 1.3, "500 K": 1.4, "600 K": 1.46}, "notes_on_the_results": {"cautions": ["In this cell, halving or doubling the Gaussian changes the value at 100 K by 10%."]}}, "dielectric_response": {"method": "Perturbation theory in r²SCAN+rVV10 by our DFT code, on a shifted 2×2×2 mesh, with the ions' part from the harmonic modes at Γ. One soft mode can dominate that part in a cell.", "known_error": "These weren't themselves checked against measurements. In 356 oxide cells both constants were a median 2% above those of a method in VASP, whose static constant erred by about 25% against measured oxides. That one was 1.6 to 1.8 times too high for five of nine films with much La or Zr, and only 0.4 to 0.6 of the four highest measured constants, those of Nb₂O₅, SrTa₂O₆, LaLuO₃ and a bismuth borate.", "electronic_dielectric_constant": 3.95, "static_dielectric_constant": 9.21, "mean_born_charges_e": {"N": -2.45, "O": -1.99, "Si": 3.31, "Zr": 4.49}}, "run_times": ["r²SCAN+rVV10 relaxation, perturbation theory with a field and Allen–Feldman sums in our DFT code (98 atoms): 336 s on 16 vCPUs (AMD EPYC)."]}